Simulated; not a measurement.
{"formula": "ZnCoTeO6", "space_group": "P-31c", "property": "Bader charges", "method": {"name": "r²SCAN+U (U = 2.3 eV on Co), with Bader's analysis of the density", "program": "our DFT code", "known_error": "In our tests on over 100 crystals, our DFT code's and VASP's mean charges of an element differed by 0.01 e in the median, and by about 0.3 e at most, in perchlorates, where our DFT code's match a calculation with all the electrons."}, "notes": ["A Bader charge is not an oxidation state: in a salt it's usually smaller, and in an alloy it also counts how the atoms share the space.", "Our own script averages the atoms' charges, and gives any maximum of the density on a bond between two like atoms of a non-metal or metalloid to those atoms.", "The values leave out spin–orbit coupling.", "The remaining notes are on the crystal's structure and ground state.", "In our tests on oxides, the gap in r²SCAN with a U missed measured ones by 0.5 eV on average, and was about as often too wide as too narrow.", "r²SCAN+U can choose the wrong magnetic order, or give one to a crystal that really has none."], "structure": {"cell": {"a": 4.941, "c": 8.939}, "sites": [["Zn", "2b", 0, 0, 0], ["Co", "2c", "1/3", "2/3", 0.25], ["Te", "2d", "2/3", "1/3", 0.25], ["O", "12i", 0.0088, 0.3588, 0.135]], "relaxed_in": "r²SCAN+U (U = 2.3 eV on Co)", "starting_structure": "a calculated one from the Alexandria database"}, "values": {"mean_charges_e": {"Zn": 1.47, "Co": 1.7, "Te": 3.42, "O": -1.1}, "mean_basin_volumes_Å3": {"Zn": 9.0, "Co": 6.6, "Te": 8.5, "O": 11.7}}, "ground_state": {"method": "r²SCAN+U", "program": "our DFT code", "energy_above_hull_meV_per_atom": 60, "magnetic_order": "antiferromagnetic"}, "run_times": {"this_property": ["Our DFT code, r²SCAN+U single point with Bader charges (36 atoms, 160 k-points, spin-polarised): 2.4 min on 16 vCPUs (AMD EPYC)."]}}